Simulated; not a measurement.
{"formula": "TlHg3Se2", "space_group": "C2/m", "property": "electric field gradients and quadrupole couplings", "method": {"name": "r²SCAN+rVV10", "program": "dft", "known_error": "These runs use's own PAW data, which differ from the ground state's."}, "notes": ["The gradients are for atoms at rest. Vzz is the tensor's principal value of largest size. A coupling is the size of eQVzz/h, for the isotope's tabulated quadrupole moment Q (Stone, IAEA, INDC(NDS)-0833, 2021). A site's number counts its element's sites in the structure's order.", "Spin–orbit coupling is left out, which can move the gradients at and beside Tl and Hg. In our tests it moved some heavy elements' by next to nothing, and Bi's in Bi₂Se₃ by over half."], "caution": "Some of these results are doubtful; see the notes after them.", "values": {"sites": {"Tl": {"Vzz_1e21_V_per_m2": -3.1, "asymmetry": 0.32}, "Hg1": {"Vzz_1e21_V_per_m2": 46.0, "asymmetry": 0.51, "Vzz_axis": "along a", "isotope": "201Hg", "quadrupole_coupling_size_MHz": 430, "highest_NQR_line_MHz": 224}, "Hg2": {"Vzz_1e21_V_per_m2": -44.9, "asymmetry": 0.19, "Vzz_axis": "towards a neighbouring Se", "isotope": "201Hg", "quadrupole_coupling_size_MHz": 420, "highest_NQR_line_MHz": 211}, "Hg3": {"Vzz_1e21_V_per_m2": -8.41, "asymmetry": 0.93, "Vzz_axis": "towards a neighbouring Hg", "isotope": "201Hg", "quadrupole_coupling_size_MHz": 78.7, "highest_NQR_line_MHz": 44.7}, "Se1": {"Vzz_1e21_V_per_m2": -3.23, "asymmetry": 0.41}, "Se2": {"Vzz_1e21_V_per_m2": -7.05, "asymmetry": 0.76}}}, "structure": {"cell": {"a": 15.789, "b": 4.167, "c": 10.057, "beta": 93.58}, "sites": [["Tl", "4i", 0.1174, 0, 0.0247], ["Hg", "4i", -0.0041, 0, 0.6309], ["Hg", "4i", 0.3263, 0, 0.5673], ["Hg", "4i", 0.3329, 0, 0.2978], ["Se", "4i", 0.261, 0, 0.8105], ["Se", "4i", 0.4867, 0, 0.1941]], "relaxed_in": "r²SCAN+rVV10", "starting_structure": "a calculated one from the Alexandria database"}, "ground_state": {"method": "r²SCAN+rVV10", "program": "dft", "energy_above_hull_meV_per_atom": 46, "magnetic_order": "none"}, "notes_on_the_results": {"notes": ["At Tl, Se1 and Se2, a coarser mesh of k-points may change the gradient by up to a quarter, or by 0.04 × 10²¹ V/m² where it is small.", "We haven't compared a gradient at Tl, Hg1, Hg2 and Hg3 with measurement, so the known error doesn't cover it.", "Where the asymmetry is near 1, Vzz's sign and axis say little.", "The remaining notes are on the crystal's structure and ground state.", "The ground state's bands, in r²SCAN+rVV10, touch or overlap only slightly, and that functional can close a real gap."]}, "run_times": {"this_property": ["r²SCAN+rVV10 single point with electric field gradients (12 atoms, 600 k-points): 71 s on 16 vCPUs (Intel Xeon).", "r²SCAN+rVV10 single point with electric field gradients on a coarser k-mesh as a check (12 atoms, 288 k-points): 70 s on 4 vCPUs (Intel Xeon).", "Together these used 24 vCPU-minutes."]}}